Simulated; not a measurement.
{"formula": "Pd5Pt4Ge4", "space_group": "I4/m", "property": "electric field gradients and quadrupole couplings", "method": {"name": "r²SCAN", "program": "our DFT code", "known_error": "These runs use's own PAW data, which differ from the ground state's."}, "notes": ["The gradients are for atoms at rest. Vzz is the tensor's principal value of largest size. A coupling is the size of eQVzz/h, for the isotope's tabulated quadrupole moment Q (Stone, IAEA, INDC(NDS)-0833, 2021). A site's number counts its element's sites in the structure's order.", "Spin–orbit coupling is left out, which can move the gradients at and beside Pt. In our tests it moved some heavy elements' by next to nothing, and Bi's in Bi₂Se₃ by over half.", "We haven't compared a gradient at Pt with measurement, so the known error doesn't cover it."], "caution": "Some of these results are doubtful; see the notes after them.", "structure": {"cell": {"a": 10.044, "c": 3.941}, "sites": [["Pd", "2a", 0, 0, 0], ["Pd", "8h", 0.311, 0.3809, 0], ["Pt", "8h", 0.1103, 0.5984, 0], ["Ge", "8h", 0.0798, 0.2398, 0]], "relaxed_in": "r²SCAN", "starting_structure": "a calculated one from the Alexandria database"}, "values": {"sites": {"Pd1": {"Vzz_1e21_V_per_m2": -5.99, "asymmetry": 0.0, "isotope": "105Pd", "quadrupole_coupling_size_MHz": 95.6, "highest_NQR_line_MHz": 28.7}, "Pd2": {"Vzz_1e21_V_per_m2": 4.47, "asymmetry": 0.37, "isotope": "105Pd", "quadrupole_coupling_size_MHz": 71.3, "highest_NQR_line_MHz": 20.8}, "Pt": {"Vzz_1e21_V_per_m2": 6.87, "asymmetry": 0.83, "Vzz_axis": "at right angles to c (towards a neighbouring Ge)"}, "Ge": {"Vzz_1e21_V_per_m2": 7.52, "asymmetry": 0.19, "isotope": "73Ge", "quadrupole_coupling_size_MHz": 35.7, "highest_NQR_line_MHz": 5.93}}}, "ground_state": {"method": "r²SCAN", "program": "our DFT code", "energy_above_hull_meV_per_atom": 51, "magnetic_order": "none"}, "notes_on_the_results": {"notes": ["By Löwdin's projections in our DFT code, Pt's d orbitals hold 9.05 electrons, and dxy + dx²−y² − (dxz + dyz)/2 − dz² is +0.06, with z along the axis of Vzz. These counts move charge from anions to cations, so they compare only between sites with like neighbours, and to about 0.03 electron. A positive imbalance makes Vzz more positive, but uneven p orbitals, which aren't counted, often outweigh it.", "The gradient at Pd1, Pd2 and Pt is what is left of large parts that cancel. In our repeats of gradients over 0.3 × 10²¹ V/m² that passed our other checks, our DFT code's and VASP's sizes differed by over a quarter at 3 of 36 sites of Pd.", "At Pd1, Pd2 and Ge, a coarser mesh of k-points may change the gradient by up to a quarter, or by 0.04 × 10²¹ V/m² where it is small.", "Where the asymmetry is near 1, Vzz's sign and axis say little."]}, "run_times": {"this_property": ["Our DFT code, r²SCAN single point with electric field gradients (13 atoms, 1,029 k-points): 78 s on 4 vCPUs (Intel Xeon).", "Our DFT code, r²SCAN single point with electric field gradients on a coarser k-mesh as a check (13 atoms, 648 k-points): 79 s on 4 vCPUs (Intel Xeon).", "Our DFT code, r²SCAN single point (13 atoms, 648 k-points): 27 s on 16 vCPUs (Intel Xeon).", "Together these used 18 vCPU-minutes."]}}